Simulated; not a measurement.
{"formula": "CsCo2Se2", "space_group": "I4/mmm", "property": "orbital make-up of the electronic states", "method": {"name": "r²SCAN, with Löwdin's projections of the states", "program": "our DFT code", "known_error": "In our tests on 61 crystals, our DFT code and VASP agreed within 0.05 eV on a centre and 1 point on a share nine times in ten, but another choice of orbitals often changes a share by 10 to 60% of itself, and typically moves a centre by 0.1 eV, or by 0.3 for an early metal's d and 0.7 for a metal's p."}, "notes": ["Our DFT code projects the states on free atoms' orbitals, made orthogonal by Löwdin's method, and our own script averages over energy, so counts and shares are approximate.", "A shell's centre is the mean energy of the middle 80% of its filled states, over all its element's atoms, and its marks are the means around their 10% and 90% points. Its count includes its share of the bonds, so a formally empty shell has one too.", "Energies are from the valence-band top, and states are counted down to −12 eV, or −17 for Cs 5p and Se 4p. A shell may have gaps between its marks, so its centre is a mean and needn't be a level. Weight in a distant band can pull a mark far out, and the centre too.", "The shares of the highest filled and the lowest empty state are means over any states that are degenerate with them. Those within 0.3 eV can differ, since a flatter band nearby can outweigh that state.", "The rest of the states lies in shells that aren't named, such as most elements' outer s, or in no orbital, as between the atoms. Most metals' empty p shells aren't projected on, so their neighbours' counts and shares take in part of that weight.", "The empty d shell of Cs isn't projected on, so the other atoms' shares take in part of that weight.", "These states are calculated without spin–orbit coupling, which would split Cs 5p and Se 4p.", "The remaining notes are on the crystal's structure and ground state.", "r²SCAN's large moments can open a gap in a chalcogenide or pnictide of Fe, Co or Ni that is really a metal, as FeSe is, though a real gap may also be over twice as wide.", "r²SCAN can choose the wrong magnetic order, or give one to a crystal that really has none.", "r²SCAN puts the magnetic metals Cr, Fe and Co too low in energy beside many of their compounds, so this crystal's energy above the hull may be too high."], "caution": "The crystal's structure or ground state is in some doubt; see the notes after the results.", "structure": {"cell": {"a": 3.894, "c": 15.404}, "sites": [["Cs", "2a", 0, 0, 0], ["Co", "4d", 0, 0.5, 0.25], ["Se", "4e", 0, 0, 0.3464]], "relaxed_in": "r²SCAN", "starting_structure": "a calculated one from the Materials Project"}, "values": {"filled_shells": {"Cs 5p": {"electrons_per_atom": 6.0, "centre_eV": -9.78, "lower_mark_eV": -10.4, "upper_mark_eV": -9.1}, "Co 3d": {"electrons_per_atom": 7.7, "centre_eV": -2.51, "lower_mark_eV": -4.6, "upper_mark_eV": -0.7}, "Se 4p": {"electrons_per_atom": 4.9, "centre_eV": -3.96, "lower_mark_eV": -5.7, "upper_mark_eV": -1.2}}, "shares_within_0.3_eV_of_the_valence_band_top_percent": {"Co 3d": 68, "Se 4p": 20, "the rest": 12}, "shares_within_0.3_eV_of_the_conduction_band_bottom_percent": {"Co 3d": 81, "Se 4p": 12, "the rest": 7}, "shares_of_the_highest_filled_state_percent": {"Co 3d": 56, "Se 4p": 29, "the rest": 15}, "shares_of_the_lowest_empty_state_percent": {"Co 3d": 87, "Se 4p": 8, "the rest": 5}}, "ground_state": {"method": "r²SCAN", "program": "our DFT code", "energy_above_hull_meV_per_atom": 68, "magnetic_order": "antiferromagnetic"}, "notes_on_the_results": {"notes": ["The highest energy at which Cs 5p holds most of the states is −9.12 eV, and the next band begins 3.05 eV above that.", "The remaining notes are on the crystal's structure and ground state.", "In its magnetic order, a distortion strains the crystal by up to 0.4% and shifts atoms by up to 0.09 Å, which is averaged out in the structure that is given."]}, "run_times": {"this_property": ["Our DFT code, r²SCAN single point with density of states (20 atoms, 6×6×6 k-mesh, 11×11×11 k-mesh for the density of states, spin-polarised): 14 min on 16 vCPUs (AMD EPYC)."]}}